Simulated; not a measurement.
{"formula": "SrEuCu2Se2F2", "space_group": "P4mm", "property": "band gap", "method": {"name": "HSE06, without phonons or spin–orbit coupling", "program": "our DFT code", "known_error": "In our tests on three rock-salt chalcogenides of divalent europium, HSE06's gap was 1 to 1.5 eV narrower than the measured one, and we have no test on its other compounds."}, "notes": ["The least direct gap is taken within one spin.", "With divalent europium this gap depends on the code: VASP's is usually about 0.3 eV narrower than our DFT code's.", "HSE06 with spin–orbit coupling isn't set up here for magnets.", "The remaining notes are on the crystal's structure and ground state.", "r²SCAN can make the volume of a compound of divalent Eu 5% too small.", "r²SCAN puts europium's filled 4f states too high, so the real gap may be much wider than r²SCAN's.", "r²SCAN can choose the wrong magnetic order, or give one to a crystal that really has none."], "caution": "The crystal's structure or ground state is in some doubt; see the notes after the results.", "structure": {"cell": {"a": 4.034, "c": 8.814}, "sites": [["Sr", "1a", 0, 0, 0], ["Eu", "1b", 0.5, 0.5, 0.327], ["Cu", "2c", 0.5, 0, 0.6571], ["Se", "1a", 0, 0, 0.4879], ["Se", "1b", 0.5, 0.5, 0.8276], ["F", "2c", 0.5, 0, 0.1618]], "relaxed_in": "r²SCAN", "starting_structure": "a calculated one from the Open Quantum Materials Database"}, "values": {"band_gap_eV": 2.16, "gap_type": "indirect, but nearly direct", "valence_top_at": "Z", "conduction_bottom_at": "Γ", "least_direct_gap_eV": 2.17, "least_direct_gap_at": "Γ", "band_gap_with_spin_orbit_eV": null}, "ground_state": {"method": "r²SCAN", "program": "our DFT code", "energy_above_hull_meV_per_atom": 21, "band_gap_eV": 0.38, "magnetic_order": "ferromagnetic", "kind_of_order_is_decided_in_this_method": false}, "notes_on_the_results": {"notes": ["Both edges belong to the majority spin.", "The remaining notes are on the crystal's structure and ground state.", "The magnetic order is undecided, since the lowest states are too close to rank with confidence.", "The gap depends on the order: in r²SCAN and on the same k-points, another state, with opposed spins and no net moment, has a gap that is 0.08 eV wider."]}, "run_times": {"this_property": ["Our DFT code, HSE06 single point with band energies (8 atoms, 75 k-points, bands at 5 k-points, spin-polarised): 32 s on 16 vCPUs (Intel Xeon)."]}}